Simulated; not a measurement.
{"formula": "Sc3Se2S", "space_group": "Immm", "property": "electric field gradients and quadrupole couplings", "method": {"name": "r²SCAN", "program": "dft", "known_error": "In our tests on 74 crystals, 83 quadrupole couplings of various elements lay typically 10% from the measured ones, and within 25% four times in five, though small ones can be far off."}, "notes": ["The gradients are for atoms at rest. Vzz is the tensor's principal value of largest size. A coupling is the size of eQVzz/h, for the isotope's tabulated quadrupole moment Q (Stone, IAEA, INDC(NDS)-0833, 2021). A site's number counts its element's sites in the structure's order."], "caution": "Some of these results are doubtful; see the notes after them.", "structure": {"cell": {"a": 3.806, "b": 5.341, "c": 11.526}, "sites": [["Sc", "2a", 0, 0, 0], ["Sc", "4i", 0, 0, 0.3548], ["Se", "4j", 0.5, 0, 0.1719], ["S", "2d", 0.5, 0, 0.5]], "relaxed_in": "r²SCAN", "starting_structure": "a calculated one from the Alexandria database"}, "values": {"sites": {"Sc1": {"Vzz_1e21_V_per_m2": -0.8, "asymmetry": 0.17, "Vzz_axis": "along b (towards a neighbouring S)", "isotope": "45Sc", "quadrupole_coupling_size_MHz": 4.27, "highest_NQR_line_MHz": 0.912}, "Sc2": {"Vzz_1e21_V_per_m2": -0.07, "asymmetry": 0.08, "Vzz_axis": "along b (towards a neighbouring Se)", "isotope": "45Sc", "quadrupole_coupling_size_MHz": 0.387, "highest_NQR_line_MHz": 0.083}, "Se": {"Vzz_1e21_V_per_m2": -3.02, "asymmetry": 0.99}, "S": {"Vzz_1e21_V_per_m2": 1.89, "asymmetry": 0.52, "isotope": "33S", "quadrupole_coupling_size_MHz": 3.18, "highest_NQR_line_MHz": 1.66}}}, "ground_state": {"method": "r²SCAN", "program": "dft", "energy_above_hull_meV_per_atom": 47, "magnetic_order": "none"}, "notes_on_the_results": {"notes": ["At Sc2, a coarser mesh of k-points changes the gradient by 23%.", "At Se and S, a coarser mesh of k-points may change the gradient by up to a quarter, or by 0.04 × 10²¹ V/m² where it is small.", "Where the asymmetry is near 1, Vzz's sign and axis say little."]}, "run_times": {"this_property": ["r²SCAN single point with electric field gradients (6 atoms, 3,645 k-points): 19 s on 16 vCPUs (AMD EPYC).", "r²SCAN single point with electric field gradients (6 atoms, 1,536 k-points): 20 s on 4 vCPUs (AMD EPYC).", "Together these used 6.4 vCPU-minutes."]}}